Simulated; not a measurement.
{"formula": "YB6", "space_group": "Pm-3m", "property": "surface energy and work function", "of": {"face": "(1 0 0)", "termination": "half a plane of Y, with B at 0.81 Å beneath it as cut"}, "method": {"name": "r²SCAN on a slab", "program": "dft", "known_error": "In our r²SCAN tests, work functions were 0.2 eV too low on average and up to 0.7 (37 faces of 16 crystals), and five elements' mean surface energies within 21% of measurement; compounds' are untested."}, "notes": ["The surface stress is rough: in our test on one face of a metal, it went from 0.8 to 1.9 N/m with the mesh and the thickness.", "The cut leaves half of one plane on each side, and a face that ends in a whole plane can have very different values.", "The cut breaks 71.8 Y–B (3.00 Å) and 6.0 B–B (1.63 Å) bonds per nm², for the two new faces together.", "The slab is bare and stoichiometric. A learned potential (PET-OMat) chose its cut and starting positions, from which r²SCAN relaxed it, with its middle held. A reconstruction may have been missed, and no other thickness was tried."], "values": {"surface_energy_J_per_m2": 2.11, "work_function_eV": 4.51, "tensile_surface_stress_averaged_over_directions_N_per_m": 1.0, "outer_atoms_move_out_from_slab_middle_A": {"Y": -0.39}}, "measured": ["Measured on YB6 (Pm-3m): work function 2.22 eV (thermionic emission).", "Measured on YB6 (Pm-3m): work function 2.22 eV (extrapolated to 0 K; increases linearly with temperature, thermionic emission).", "Measured on YB6 (Pm-3m): work function 2.2 eV (apparent (Richardson) work function, thermionic emission)."], "structure": {"cell": {"a": 4.089}, "sites": [["Y", "1a", 0, 0, 0], ["B", "6f", 0.1989, 0.5, 0.5]], "relaxed_in": "r²SCAN", "starting_structure": "a calculated one from the Materials Project", "slab": {"atoms": 56, "thickness_A": 16.4, "surface_cell": {"a": 4.09, "b": 8.18, "gamma": 90.0}}}, "ground_state": {"method": "r²SCAN", "program": "dft", "energy_above_hull_meV_per_atom": 13, "magnetic_order": "none"}, "run_times": {"this_property": ["The learned potential PET-OMat, first guess at the structure, which DFT may not use (7 atoms): 7 s on 4 vCPUs (AMD EPYC).", "The learned potential PET-OMat, screening and relaxations of candidate slabs, 3 runs (at most 112 atoms): from 70 s (1 face) to 6.1 min (7 faces) on 16 vCPUs (AMD EPYC), summing to 8.5 min.", "r²SCAN relaxation in a fixed cell, 3 runs (cell with vacuum): from 31 s (35 atoms, 49 k-points, 5 steps) to 2.2 min (56 atoms, 45 k-points, 5 steps) on 16 vCPUs, summing to 3.9 min.", "r²SCAN single point, 5 runs: from 9 s (14 atoms, 1,610 k-points) to 59 s (56 atoms, 98 k-points, cell with vacuum) on 16 vCPUs, summing to 2.3 min.", "r²SCAN single point (7 atoms, 2,800 k-points): 10 s on 4 vCPUs (AMD EPYC).", "Together these used 3.9 vCPU-hours.", "These runs were for 3 cuts of its faces together."]}}